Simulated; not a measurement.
{"formula": "CdGa4Sb4Se", "space_group": "R3m", "property": "point defect", "of": {"defect": "C on Sb's site", "site": ["Sb", "3a", 0, 0, 0.7481]}, "method": {"name": "r²SCAN+rVV10 supercell at one k-point, searched from several starting structures in PBEsol, corrected for its size, and set against HSE06's band edges", "program": "VASP 6.6.1, with our DFT code for the band edges and the permittivity, and pydefect 0.10.1 for the correction", "known_error": "Twenty-four acceptors' levels were 0.26 eV from measured ones on average, and mostly too deep; formation energies were 0.5 eV off for Schottky and Frenkel pairs, nearly all in halides, and a like calculation of neutral oxygen vacancies was 0.8 eV off."}, "notes": ["Only the nearest neighbours are listed, so longer bonds may be left out.", "The remaining notes are on the crystal's structure and ground state.", "The ground state's two gaps alone don't show whether spin–orbit coupling has inverted the bands.", "With spin–orbit coupling a gap in r²SCAN+rVV10 is usually too narrow, unless the bands are inverted, so it needn't be nearer the real one than the gap without."], "caution": "The crystal's structure or ground state is in some doubt; see the notes after the results.", "values": {"host_band_gap_eV": 0.8, "stable_charges": [0, -1], "transition_levels": [{"charges": "0/-1", "above_valence_band_eV": 0.03, "below_conduction_band_eV": 0.77, "kind": "shallow acceptor"}], "formation_energy_with_fermi_level_at_valence_band_top_eV": {"0": 2.05, "-1": 2.07}, "formation_energy_with_fermi_level_in_mid_gap_eV": 1.68, "growth_for_these_energies": {"favours_the_defect": "most", "chemical_potentials_from_elements_at_0_K_eV": {"C": 0.0, "Sb": -0.41}, "in_equilibrium_with": ["the phases into which the crystal would decompose, in its place", "elemental C", "elemental Ga", "solid GaSb from the Materials Project"]}}, "structure": {"cell": {"a": 4.312, "c": 53.007}, "sites": [["Cd", "3a", 0, 0, 0], ["Ga", "3a", 0, 0, 0.1981], ["Ga", "3a", 0, 0, 0.3986], ["Ga", "3a", 0, 0, 0.5979], ["Ga", "3a", 0, 0, 0.7982], ["Sb", "3a", 0, 0, 0.1481], ["Sb", "3a", 0, 0, 0.5479], ["Sb", "3a", 0, 0, 0.7481], ["Sb", "3a", 0, 0, 0.9478], ["Se", "3a", 0, 0, 0.3526]], "relaxed_in": "r²SCAN+rVV10", "starting_structure": "a calculated one, made by putting other elements into a structure from the Materials Project or the Crystallography Open Database and relaxing it with the learned potential PET-OMat"}, "ground_state": {"method": "r²SCAN+rVV10", "program": "our DFT code", "energy_above_hull_meV_per_atom": 7, "magnetic_order": "none"}, "notes_on_the_results": {"notes": ["Charges from +1 to −1 were calculated, in a supercell of 70 atoms whose images lie 11.4 Å apart. There, at one mean-value k-point, away from Γ, VASP relaxed ten defect structures with PBEsol, and then, with r²SCAN+rVV10, the best at each charge that the defect held. A relaxation stops, often at its first step in the second functional, once it is predicted to gain under 4 meV more in the first or 8 meV in the second, and that gain is counted. One that runs out of steps may have up to 50 meV left. The size correction (after Kumagai and Oba) uses a static permittivity of 13.3, from our DFT code's perturbation theory with r²SCAN. That functional gives this crystal a direct gap of only 0.47 eV, so the permittivity is a rough one, from a coarse k-mesh that avoids the points of high symmetry. Of three sites it is on the one that is lowest at a charge of −1, by 0.29 and 0.64 eV in PBEsol. Its other charges were started only there, and on another site its levels may differ. Of the four sites that Sb has, only three were calculated.", "Aligned by the mean electrostatic potential, HSE06's valence-band top lies 0.13 eV below r²SCAN+rVV10's, and its conduction-band bottom 0.22 eV above r²SCAN+rVV10's, whose gap is 0.44 eV with the supercell's settings. These values leave out spin–orbit coupling, which narrows the ground state's gap by 0.21 eV. Unless it is said below, a deep level stays put while those edges move, so its depth changes by that edge's shift.", "The level (0/−1) is shallow: no deeper state of its hole was found by a search that began in PBEsol, and a hydrogen-like model with a calculated band mass of 0.35 free-electron masses binds it by roughly 0.026 eV.", "At a charge of −1, it has 4 Ga at 2.05 to 2.08 Å, where Sb had 4 Ga at 2.64 Å.", "These energies put the crystal 7 meV per atom above its competing phases of other formulas, which is within the functional's error, so it is taken as level with them, which narrows the chemical potentials' range or fixes them.", "The remaining notes are on the crystal's structure and ground state.", "In r²SCAN+rVV10, a gap as narrow as this crystal's is often half the real one, or less."]}, "run_times": {"this_property": ["Our DFT code, r²SCAN single point, 2 runs (10 atoms): 5 s (49 k-points) and 10 s (169 k-points) on 4 vCPUs (AMD EPYC 9R45).", "Our DFT code, r²SCAN single point with band energies, 2 runs (10 atoms, 100 k-points): 11 s (bands at 20 k-points) and 19 s (bands at 55 k-points) on 4 vCPUs.", "Our DFT code, HSE06 single point with band energies (10 atoms, 64 k-points, bands at 3 k-points): 2.7 min on 16 vCPUs (AMD EPYC).", "Our DFT code, r²SCAN single point with band energies (10 atoms, 100 k-points, bands at 4 k-points): 11 s on 4 vCPUs (AMD EPYC).", "Our DFT code, r²SCAN DFPT permittivity and Born charges with their ground state (10 atoms, 25 k-points): 5.5 min on 4 vCPUs (AMD EPYC).", "Our DFT code, r²SCAN DFPT Γ-point phonons with their ground state (10 atoms, 25 k-points): 6.0 min on 16 vCPUs (AMD EPYC).", "pydefect, finite-size charge corrections, 9 runs: 2 to 4 s each on 4 vCPUs (AMD EPYC), summing to 27 s.", "Its runs, timed or not, include those on the perfect crystal, and any on an element, but not those behind its hull of competing phases."]}}